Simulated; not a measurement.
{"material": "amorphous SiO₂/largely crystalline HfO₂ with an oxide layer of 75% Pm and 25% W", "family": "dipole layers between amorphous silica and largely crystalline hafnia", "design": {"dopant": "W", "codopant": "Pm", "share": 75}, "added_cations_1e14_per_cm2": {"Pm": 5.44, "W": 1.81}, "method": "Learned potentials made this structure. NEP89 quenched the two films, and PET-MAD relaxed them, and then, with every mass set to 25 u, melted the middle of the stack at 5000 K, held it at 3200 K for 4.5 ps, cooled it to 1400 K in 9 ps and then to 100 K, and relaxed it. r²SCAN in our DFT code at 500 eV (PAW, Γ point, dipole correction) then relaxed it for up to 12 steps, towards 0.12 eV/Å. Atoms tagged 0 stayed where the potentials put them, and those tagged 2 moved as one body. The undoped stacks' and crystalline oxides' values were calculated beforehand in our DFT code, with the same PAW files. A threshold shift is the vacuum step of a blank, which is the same stack with a layer of HfO₂, less this stack's. The learned potential is poor for open 4f shells, so it melted La in place of Pm, and only the DFT relaxation tells the two apart. There Pm is trivalent, with its 4f electrons held in the core, so their levels are left out of the gap.", "check_against_measurements": "This method missed its check: for six elements, differences between mean shifts were 0.32 V off, where 0.25 was allowed and predicting no change gives 0.44. That supports a large change's direction, and not its size. The other quantities are unchecked. No measured shift was compared for Pm. No measured shift was compared for W.", "limits": "There is no silicon channel, gate metal or fixed charge, and the layer was put at the interface by hand. The potentials have no explicit long-range electrostatics. PET-MAD's energies favour large dipoles more than r²SCAN's do, so it probably exaggerates differences between layers. The slab's free faces can set its gap. The melt's height is fixed by an assumed volume for each oxide, which the added thickness mostly repeats.", "note": "This is one small glass. Its step scatters from glass to glass by 0.6 to 1.2 V, depending on the layer, so only the mean of many is a prediction. A state's shares are as our DFT code divides it among the atoms, and another division would give other shares.", "caution": "Some of these results are doubtful; see the notes after them.", "zero_of_the_shifts": "The blank only adds HfO₂ to HfO₂, which should shift nothing, yet its vacuum step lies 0.26 ± 0.05 V from that of the stack with no layer, for an unknown cause. So the zero of these shifts is unsure by about that much, and those from the blank were mostly more negative than the measured ones.", "threshold_shift_of_all_cells_V": {"mean": -0.418, "standard_error": 0.075, "cells": 128, "mean_from_the_stack_with_no_layer": -0.153}, "r2SCAN": {"vacuum_step_hafnia_less_silica_eV": -1.058, "slab_gap_eV": 3.357, "highest_filled_state_shares": {"Si": 0.02, "O": 0.96, "Hf": 0.01, "Pm": 0.01, "W": 0.0}, "lowest_empty_state_shares": {"Si": 0.01, "O": 0.38, "Hf": 0.03, "Pm": 0.02, "W": 0.56}, "threshold_shift_V": -0.569, "largest_force_left_eV_per_angstrom": 0.083, "dopants": {"Pm": {"effective_coordination_number": 5.74, "oxygen_bond_angstrom": 2.398, "share_of_its_oxygens_on_Si": 0.45, "share_of_its_oxygens_on_Hf": 0.61}, "W": {"effective_coordination_number": 4.34, "oxygen_bond_angstrom": 1.814, "share_of_its_oxygens_on_Si": 0.22, "share_of_its_oxygens_on_Hf": 0.56}}, "Si_O_Si_bridges": 40, "oxygens_on_one_Si": 16, "O_O_bonds": 0}, "structure_from_the_learned_potentials": {"cell_angstrom": [10.5, 10.5, 30.0], "elements": "Si Si O O Si O O Si O Si Si Si O O O O Si Si O O O O Si O O O O O Si O Si O O O O O Si O Si O Si O O O O O O O O O Si O Si Si Si Si O Si O O O O O Si Si O O O O O O Si O O O O O O Hf O O O O O Hf O O Hf O Hf O O Hf O O O Hf Hf O Hf Hf O O Hf O O O O Hf Hf O Hf Hf Hf O O O O Hf O O O O O O O Hf O Hf Hf O O Hf O O O O Hf Hf Hf O Hf O O O O O Pm O O Pm Pm O Pm W O Pm O O W O O O O O O Pm", "tags": "10011110111001011101001010100101101010011100011111101000111000010011101011221221211222222111112112122221121222212121111222111111212221212121112211111111111111111111111", "positions_angstrom": [[8.152, 2.824, 11.412], [10.06, 7.42, 6.446], [2.42, 7.739, 7.584], [3.788, 7.653, 9.721], [3.96, 5.641, 17.69], [0.389, 3.45, 9.39], [6.077, 6.177, 9.638], [6.4, 3.985, 6.992], [6.014, 0.414, 11.193], [2.502, 2.015, 11.955], [8.569, 9.258, 13.874], [7.18, 6.887, 6.139], [9.618, 8.591, 7.497], [4.632, 9.473, 12.913], [2.889, 2.609, 8.508], [0.805, 9.85, 10.434], [0.518, 3.939, 10.886], [7.299, 5.119, 9.59], [6.654, 5.325, 6.049], [1.839, 3.486, 11.624], [2.307, 5.9, 5.788], [6.117, 7.909, 5.409], [4.56, 6.311, 10.271], [0.992, 3.598, 6.982], [4.156, 4.657, 10.047], [8.722, 7.001, 5.58], [9.994, 7.918, 11.03], [6.251, 1.048, 8.556], [8.091, 9.01, 7.862], [7.549, 2.64, 12.886], [3.432, 8.661, 8.434], [2.533, 1.187, 10.545], [1.673, 8.591, 12.73], [0.709, 1.144, 8.43], [7.093, 3.965, 10.769], [4.889, 4.062, 7.562], [9.763, 6.368, 11.132], [2.571, 5.163, 8.263], [4.986, 8.916, 6.034], [0.606, 5.548, 10.811], [1.69, 0.303, 9.489], [3.275, 4.912, 16.429], [0.806, 8.001, 5.542], [0.138, 6.085, 7.206], [6.625, 2.439, 6.411], [8.158, 1.563, 10.393], [9.87, 9.615, 12.911], [9.598, 6.033, 12.751], [7.603, 5.82, 16.088], [8.61, 5.905, 10.106], [7.01, 6.798, 14.931], [2.778, 10.134, 8.427], [0.452, 9.001, 11.788], [1.266, 2.675, 8.317], [3.678, 4.028, 8.628], [6.469, 0.862, 6.931], [4.537, 6.29, 11.858], [5.835, 10.488, 12.801], [9.638, 3.435, 11.579], [7.447, 4.266, 8.191], [7.717, 10.283, 6.875], [4.834, 8.659, 7.64], [3.55, 8.438, 5.347], [7.022, 0.484, 9.901], [1.484, 5.181, 7.037], [7.299, 7.582, 7.625], [1.49, 1.303, 12.953], [7.754, 9.598, 9.373], [6.012, 7.876, 15.638], [5.354, 0.035, 6.006], [7.32, 9.919, 13.121], [2.321, 7.546, 5.969], [8.045, 5.538, 18.629], [2.01, 5.734, 13.701], [3.582, 4.324, 24.602], [6.027, 7.819, 24.65], [4.665, 1.23, 20.214], [6.347, 6.067, 22.837], [7.464, 0.819, 23.117], [0.777, 1.972, 16.169], [3.626, 6.064, 22.641], [1.278, 6.906, 18.193], [1.894, 2.285, 18.619], [8.881, 9.566, 22.64], [7.464, 4.318, 23.123], [8.835, 7.819, 24.598], [3.581, 0.82, 24.592], [2.215, 7.816, 23.119], [6.022, 0.814, 24.642], [9.912, 5.899, 17.584], [6.629, 2.685, 18.798], [10.324, 5.788, 19.871], [8.708, 9.623, 20.466], [7.661, 9.664, 18.673], [8.828, 0.821, 24.594], [2.999, 8.819, 15.519], [2.314, 8.467, 17.35], [10.129, 6.066, 24.226], [0.033, 6.359, 15.624], [2.215, 4.318, 23.124], [4.88, 9.564, 24.221], [6.346, 2.569, 22.835], [1.101, 9.567, 22.839], [3.552, 9.81, 20.395], [5.651, 0.999, 14.171], [6.026, 4.314, 24.653], [3.988, 7.254, 17.642], [8.874, 2.572, 22.641], [4.878, 6.065, 24.229], [2.212, 0.819, 23.122], [3.625, 2.575, 22.643], [1.826, 6.156, 20.039], [7.467, 7.816, 23.123], [7.034, 4.095, 17.373], [1.096, 6.066, 22.832], [7.5, 0.646, 20.854], [4.466, 2.702, 17.269], [7.878, 7.755, 20.826], [1.298, 2.462, 20.504], [8.833, 4.324, 24.599], [3.628, 9.564, 22.637], [1.095, 2.567, 22.832], [2.029, 4.266, 21.012], [2.131, 0.746, 21.06], [7.198, 4.425, 21.039], [10.492, 3.846, 14.317], [10.218, 2.529, 17.882], [5.302, 9.298, 19.593], [10.128, 9.566, 24.228], [8.47, 5.85, 20.552], [0.777, 7.814, 24.649], [0.771, 0.819, 24.651], [4.877, 2.567, 24.228], [2.433, 7.87, 20.873], [0.776, 4.315, 24.649], [10.16, 10.01, 19.263], [3.584, 7.818, 24.591], [2.41, 3.069, 16.833], [10.126, 2.567, 24.226], [9.404, 9.728, 17.367], [6.54, 2.879, 15.728], [6.269, 0.638, 19.169], [6.351, 9.565, 22.829], [8.874, 6.069, 22.641], [9.998, 2.594, 19.862], [3.381, 5.168, 19.145], [2.763, 9.813, 18.632], [5.37, 4.107, 12.615], [0.698, 9.429, 16.643], [3.338, 1.593, 15.424], [5.047, 3.504, 20.459], [6.452, 7.711, 17.901], [8.994, 3.846, 16.919], [1.529, 10.372, 14.612], [5.116, 1.59, 15.914], [8.84, 1.228, 17.217], [8.816, 2.107, 14.92], [9.018, 7.752, 17.541], [0.829, 4.31, 17.54], [0.318, 5.541, 14.074], [8.216, 7.717, 14.224], [6.105, 5.919, 13.918], [5.541, 5.311, 17.926], [8.937, 10.124, 15.207], [5.665, 0.316, 17.023], [3.982, 2.385, 12.454], [3.959, 7.561, 13.82]]}, "structure_after_r2SCAN": {"cell_angstrom": [10.5, 10.5, 30.0], "elements": "Si Si O O Si O O Si O Si Si Si O O O O Si Si O O O O Si O O O O O Si O Si O O O O O Si O Si O Si O O O O O O O O O Si O Si Si Si Si O Si O O O O O Si Si O O O O O O Si O O O O O O Hf O O O O O Hf O O Hf O Hf O O Hf O O O Hf Hf O Hf Hf O O Hf O O O O Hf Hf O Hf Hf Hf O O O O Hf O O O O O O O Hf O Hf Hf O O Hf O O O O Hf Hf Hf O Hf O O O O O Pm O O Pm Pm O Pm W O Pm O O W O O O O O O Pm", "tags": "10011110111001011101001010100101101010011100011111101000111000010011101011221221211222222111112112122221121222212121111222111111212221212121112211111111111111111111111", "positions_angstrom": [[8.065, 2.799, 11.415], [10.06, 7.42, 6.446], [2.42, 7.739, 7.584], [3.775, 7.643, 9.714], [3.587, 5.498, 17.456], [0.372, 3.442, 9.376], [6.043, 6.174, 9.667], [6.4, 3.985, 6.992], [5.818, 0.314, 11.054], [2.451, 1.986, 12.015], [8.416, 9.157, 13.717], [7.18, 6.887, 6.139], [9.618, 8.591, 7.497], [4.729, 9.025, 12.694], [2.889, 2.609, 8.508], [0.792, 9.889, 10.436], [0.455, 3.893, 10.886], [7.265, 5.117, 9.58], [6.654, 5.325, 6.049], [1.739, 3.423, 11.663], [2.307, 5.9, 5.788], [6.117, 7.909, 5.409], [4.513, 6.293, 10.278], [0.992, 3.598, 6.982], [4.158, 4.615, 10.05], [8.722, 7.001, 5.58], [10.044, 7.884, 10.896], [6.251, 1.048, 8.556], [8.091, 9.01, 7.862], [7.42, 2.644, 12.87], [3.432, 8.661, 8.434], [2.57, 1.198, 10.566], [1.688, 8.55, 12.653], [0.709, 1.144, 8.43], [7.04, 3.963, 10.754], [4.889, 4.062, 7.562], [9.731, 6.353, 11.056], [2.571, 5.163, 8.263], [4.986, 8.916, 6.034], [0.565, 5.5, 10.82], [1.709, 0.325, 9.504], [2.767, 4.857, 16.23], [0.806, 8.001, 5.542], [0.138, 6.085, 7.206], [6.625, 2.439, 6.411], [8.057, 1.504, 10.451], [9.855, 9.411, 12.923], [9.413, 6.039, 12.646], [7.648, 5.57, 15.81], [8.596, 5.901, 10.013], [6.858, 6.66, 14.884], [2.778, 10.134, 8.427], [0.454, 8.948, 11.726], [1.266, 2.675, 8.317], [3.678, 4.028, 8.628], [6.469, 0.862, 6.931], [4.406, 6.194, 11.853], [5.756, 10.206, 12.597], [9.552, 3.399, 11.534], [7.447, 4.266, 8.191], [7.717, 10.283, 6.875], [4.834, 8.659, 7.64], [3.55, 8.438, 5.347], [6.958, 0.429, 9.891], [1.484, 5.181, 7.037], [7.299, 7.582, 7.625], [1.442, 1.177, 12.93], [7.732, 9.57, 9.369], [5.884, 7.685, 15.69], [5.354, 0.035, 6.006], [7.329, 9.836, 12.754], [2.321, 7.546, 5.969], [7.465, 5.362, 18.436], [1.766, 5.715, 13.623], [3.152, 4.025, 24.391], [5.598, 7.519, 24.438], [4.218, 0.961, 20.077], [5.917, 5.767, 22.626], [7.034, 0.52, 22.906], [0.412, 1.783, 15.947], [3.197, 5.764, 22.43], [0.876, 6.663, 18.011], [1.66, 2.142, 18.366], [8.451, 9.267, 22.43], [7.035, 4.019, 22.912], [8.405, 7.52, 24.387], [3.151, 0.52, 24.382], [1.786, 7.516, 22.908], [5.593, 0.515, 24.431], [9.356, 5.654, 17.288], [6.03, 2.488, 18.684], [9.89, 5.442, 19.635], [8.273, 9.337, 20.257], [7.236, 9.46, 18.48], [8.399, 0.522, 24.383], [2.677, 8.606, 15.366], [1.889, 8.22, 17.154], [9.699, 5.767, 24.015], [-0.2, 6.376, 15.516], [1.786, 4.019, 22.912], [4.451, 9.265, 24.01], [5.916, 2.27, 22.624], [0.671, 9.268, 22.628], [3.108, 9.472, 20.197], [5.427, 0.638, 13.969], [5.596, 4.014, 24.442], [3.606, 7.112, 17.572], [8.445, 2.273, 22.43], [4.448, 5.766, 24.018], [1.783, 0.519, 22.911], [3.196, 2.275, 22.432], [1.422, 5.856, 19.756], [7.038, 7.517, 22.912], [6.49, 3.769, 17.208], [0.667, 5.767, 22.621], [7.068, 0.378, 20.678], [4.263, 2.788, 16.706], [7.452, 7.462, 20.599], [1.067, 2.162, 20.267], [8.403, 4.025, 24.388], [3.199, 9.265, 22.426], [0.666, 2.268, 22.621], [1.724, 3.984, 20.792], [1.713, 0.401, 20.857], [6.75, 4.133, 20.839], [10.207, 3.81, 14.289], [9.906, 2.307, 17.732], [4.895, 9.043, 19.41], [9.698, 9.267, 24.017], [8.046, 5.544, 20.319], [0.348, 7.515, 24.438], [0.342, 0.519, 24.44], [4.448, 2.268, 24.017], [2.009, 7.556, 20.657], [0.346, 4.015, 24.438], [9.754, 9.656, 19.088], [3.155, 7.518, 24.38], [2.047, 2.948, 16.566], [9.697, 2.268, 24.015], [9.005, 9.493, 17.179], [6.376, 2.559, 15.503], [5.821, 0.393, 19.024], [5.922, 9.266, 22.618], [8.445, 5.77, 22.43], [9.757, 2.246, 19.71], [3.112, 4.912, 18.919], [2.325, 9.564, 18.446], [5.339, 4.101, 12.512], [0.307, 9.253, 16.444], [3.013, 1.23, 15.351], [4.617, 3.175, 20.426], [6.058, 7.469, 17.904], [8.524, 3.566, 16.947], [1.276, 10.196, 14.539], [4.821, 1.36, 15.607], [8.525, 1.009, 17.124], [8.597, 2.018, 14.888], [8.562, 7.531, 17.391], [0.416, 4.095, 17.271], [0.081, 5.498, 14.004], [7.958, 7.65, 14.092], [5.837, 5.804, 13.944], [5.186, 5.241, 17.392], [8.618, 10.088, 15.028], [5.283, 0.225, 16.88], [3.875, 2.455, 12.617], [3.758, 7.4, 13.755]]}, "notes_on_the_results": {"known_limit": "Where our DFT code holds a lanthanide's 4f shell in the core, it uses pslibrary's PAW files with an added f projector. That projector was set by agreement with VASP, so a repeat in VASP isn't wholly independent. "}, "run_times": ["melt and quench of 2 cells with the learned potential PET-MAD, 64 runs (167 atoms): 3,200 to 5,192 s each on 4 vCPUs (AMD EPYC, Intel Xeon).", "r²SCAN relaxation in our DFT code, 128 runs (167 atoms): 168 to 844 s each on 16 vCPUs (AMD EPYC, Intel Xeon).", "HSE06 single point in our DFT code, 4 runs (167 atoms): 476 to 1,114 s each on 16 vCPUs (AMD EPYC, Intel Xeon)."]}